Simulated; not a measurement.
{"formula": "Cr2F7", "space_group": "Imma", "property": "magnetic ordering temperature, exchange couplings and magnons", "method": {"name": "r²SCAN+U (U = 1 eV on Cr) fit to collinear orders' energies, with a classical Monte Carlo", "program": "The DFT code and UppASD 6.0.2", "known_error": "On oxides and fluorides with a U it was mostly too low, and came within a quarter of the measured ordering temperature for 7 of 9 in our first test but only 1 of 11 in a second, where it gave 0.1 to 2 times the measured one, and it was far too high for a ferromagnetic iodide."}, "notes": ["These values belong to the calculated collinear order, which may well not be the real one, and another order would have others.", "The couplings are from the energies of collinear orders, with the relaxed crystal held. 22 runs were made, in cells of up to 72 atoms. The k-meshes have 12 to 24 points.", "The model leaves out anisotropy, which can hold a collinear order against a small gain.", "The Curie–Weiss temperature is much rougher than an ordering temperature, and can have the wrong sign where couplings compete.", "A coupling's neighbours are the number of such pairs that an atom of its first site has, on average.", "With a U the couplings and magnons may still be too strong. Classical spins order too low, which can hide that in the temperature.", "An element's sites are numbered as they come in the structure.", "The remaining notes are on the crystal's structure and ground state.", "In our tests on five chlorides and bromides, the gap in r²SCAN with a U was up to 1.5 eV too narrow. We have tested no fluoride, whose gap may be several eV too narrow.", "r²SCAN+U can choose the wrong magnetic order, or give one to a crystal that really has none."], "caution": "Some of these results are doubtful; see the notes after them.", "structure": {"cell": {"a": 7.162, "b": 10.532, "c": 6.381}, "sites": [["Cr", "4a", 0, 0, 0], ["Cr", "4c", 0.25, 0.25, 0.25], ["F", "4e", 0, 0.25, 0.3508], ["F", "8h", 0, 0.0372, 0.7345], ["F", "16j", 0.1863, 0.1235, 0.047]], "relaxed_in": "r²SCAN+U (U = 1 eV on Cr)", "starting_structure": "a guess, made by putting other elements into another crystal's structure, and relaxing or resizing it with learned potentials"}, "values": {"neel_temperature_K": null, "mean_field_temperature_K": null, "curie_weiss_temperature_K": -35, "model_keeps_the_order": false, "magnon_bandwidth_meV": null, "mean_spins_with_what_they_induce_μB": {"Cr1": 2.0, "Cr2": 3.0}, "chief_couplings": [{"pair": "Cr1–Cr2", "distance_Å": 3.56, "neighbours": 2, "spins": "half opposed", "J_meV": -2.77}, {"pair": "Cr1–Cr2", "distance_Å": 3.56, "neighbours": 2, "spins": "half opposed", "J_meV": 0.35}, {"pair": "Cr2–Cr2", "distance_Å": 3.58, "neighbours": 2, "spins": "opposed", "J_meV": -3.47}, {"pair": "Cr1–Cr1", "distance_Å": 5.27, "neighbours": 2, "spins": "parallel", "J_meV": 0.32}]}, "ground_state": {"method": "r²SCAN+U", "program": "dft", "energy_above_hull_meV_per_atom": 26, "magnetic_order": "antiferromagnetic"}, "notes_on_the_results": {"notes": ["They are fitted to E = −Σ J e·e over pairs of unit vectors, so a positive J favours parallel spins. There are 7 couplings, out to 5.7 Å, which take in those of longer bonds. Of the couplings, 3 are too small to tell from none, and taken as none. The fit misses the energies by 0.15 meV per spin, where those energies span 8.9 meV per spin. So large a misfit could hide weak couplings that matter, so the results are rough. One of the orders lies 2.7 meV per spin below the calculated order.", "All of one atom's couplings add up to: Cr1 +0.63, Cr2 +6.94 meV. In such a sum each counts as positive where it favours this order. In the model, parallel spins lie 5.9 meV per spin above this order, with the structure held.", "Cooled in UppASD, the model ends in another collinear order, 3.1 meV per spin below this order. That gain is 62.3% of the cooled state's energy. In that state the Cr1–Cr2 pairs at 3.56 Å that are opposed in this order have a mean cosine of 0.00, and the Cr1–Cr2 pairs at 3.56 Å that are parallel in this order have a mean cosine of 0.00.", "In a classical Monte Carlo (UppASD) the cooled state orders at 24 K, against 43 K in mean field. Since that state isn't the collinear order that was calculated, neither of its temperatures is given as a value.", "With the same couplings, quantum spins that all had one S would have mean-field and Curie–Weiss temperatures (S + 1)/S times as large as these classical ones. But the model's moments differ in size, and if the real spins do too, no such factor holds.", "The remaining notes are on the crystal's structure and ground state.", "Another structure of this formula, one built by analogy with a form of Mn₂F₇, in space group P2_1, lies 19 meV per atom below the crystal."]}, "run_times": {"this_property": ["r²SCAN+U single point, 22 runs (spin-polarised): from 18 s (36 atoms, 24 k-points) to 1.7 min (72 atoms, 12 k-points) on 16 vCPUs (AMD EPYC), summing to 19 min.", "UppASD, classical Heisenberg Monte Carlo temperature scan with the model's ground state (8 spins and 24 couplings per cell, supercells of some thousands of spins): 32 s on 16 vCPUs (Intel Xeon).", "Together these used 5.2 vCPU-hours."]}}